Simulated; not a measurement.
{"formula": "BaCuBSe3", "space_group": "C2/m", "property": "effective masses", "method": {"name": "r²SCAN+rVV10 without spin–orbit coupling or phonons, as the bare bands' conductivity masses, averaged over each edge's carriers at 300 K", "program": "The DFT code and BoltzTraP2 26.3.1"}, "notes": ["A carrier's mass is the harmonic mean over directions.", "The distance to the next band is the least at one k-point, among the states within 0.1 eV of the edge.", "Coordinates of k are in the reciprocal axes of the conventional cell.", "The remaining notes are on the crystal's structure and ground state.", "r²SCAN+rVV10 puts Cu's and Ag's filled d levels too high, so such a compound's gap is typically 0.6 to 1.1 eV too narrow, and can close."], "caution": "Some of these results are doubtful; see the notes after them.", "structure": {"cell": {"a": 11.846, "b": 6.871, "c": 8.012, "beta": 116.93}, "sites": [["Ba", "4i", 0.2052, 0, 0.7241], ["Cu", "4g", 0, 0.1913, 0], ["B", "4i", 0.4546, 0, 0.2543], ["Se", "4i", 0.2742, 0, 0.1712], ["Se", "8j", 0.053, 0.255, 0.3061]], "relaxed_in": "r²SCAN+rVV10", "starting_structure": "a calculated one from the Alexandria database"}, "values": {"electron_mass_mₑ": 0.47, "electron_masses_by_direction_mₑ": {"along b": 0.22, "at 2° from the normal to the bc plane": 1.0, "at 2° from c": 1.2}, "electron_density_of_states_mass_mₑ": 0.96, "effective_density_of_conduction_states_at_300_K_per_cm3": 2.3e+19, "conduction_bottom_at": "near k = (0.36, 0, −0.19)", "distance_to_the_next_conduction_band_eV": 1.01, "hole_mass_mₑ": 0.68, "hole_masses_by_direction_mₑ": {"along b": 0.28, "at 23° from [101]": 1.5, "along [10−1]": 6.3}, "hole_density_of_states_mass_mₑ": 2.2, "effective_density_of_valence_states_at_300_K_per_cm3": 8.2e+19, "valence_top_at": "near k = (0.53, 0, −0.21)", "distance_to_the_next_valence_band_eV": 0.01}, "ground_state": {"method": "r²SCAN+rVV10", "program": "dft", "energy_above_hull_meV_per_atom": 83, "magnetic_order": "none"}, "notes_on_the_results": {"notes": ["The gap of these bands, 0.95 eV, is well under HSE06's with spin–orbit coupling, 1.59, so a light band's mass is probably too light."], "on_the_method": {"known_error": "These bands' gap is far from HSE06's, which our tests don't cover, and a light band's mass can then be off by a factor of two or more."}}, "run_times": {"this_property": ["r²SCAN+rVV10 single point with band energies, 6 runs (12 atoms, 80 k-points): from 11 s (bands at 55 k-points) to 35 s (bands at 320 k-points) on 16 vCPUs (AMD EPYC), summing to 2.2 min.", "r²SCAN+rVV10 single point with band energies (12 atoms, 80 k-points, bands at 2 k-points): 15 s on 4 vCPUs (AMD EPYC).", "BoltzTraP2, band interpolation and Boltzmann transport (12 atoms, 4 bands, 721 irreducible k-points): 31 s on 4 vCPUs (AMD EPYC).", "Together these used 38 vCPU-minutes."]}}